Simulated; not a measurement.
{"formula": "Ba2MgSi2O7", "space_group": "P-42_1m", "property": "shifts of the vibrations at Γ with pressure", "method": {"name": "harmonic modes at Γ, from force constants by perturbation theory in r²SCAN, in cells with 2% less and more volume, with the shape and atoms relaxed", "program": "The DFT code, with our own scripts for the modes and their slopes", "known_error": "In our tests on 14 insulators without moments, half of 62 measured slopes, all under 10 cm⁻¹ per GPa, were met within 0.4, and nine in ten within 1.1."}, "notes": ["A Grüneisen parameter is −d ln ν/d ln V, and a slope is that times the frequency over the bulk modulus, both at zero pressure and 0 K.", "In our tests, two codes' Grüneisen parameters differed by up to 0.15 for lines above 170 cm⁻¹, and mostly by up to 0.4 for those from 90 to 150, and none under 90 was compared. For a line near 90 cm⁻¹ that pressure softens fast, they were −5.9 and −4.4.", "Polar modes are taken at their transverse frequencies.", "The remaining notes are on the crystal's structure and ground state.", "The gap in r²SCAN is typically 20 to 30% too narrow, by our tests."], "values": {"highest_mode_slope_cm-1_per_GPa": 9.2, "highest_mode_gruneisen_parameter": 0.84, "least_gruneisen_parameter_of_modes_from_50_cm-1": 0.14, "modes": [{"frequency_cm-1": 64, "symmetry": "B1", "allowed_in": "Raman", "gruneisen_parameter": 1.1, "slope_cm-1_per_GPa": 0.7, "kinetic_energy_and_motion": "Ba 96%"}, {"frequency_cm-1": 82, "symmetry": "E", "allowed_in": "Raman and infrared", "gruneisen_parameter": 2.2, "slope_cm-1_per_GPa": 2.0, "kinetic_energy_and_motion": "Ba 80%"}, {"frequency_cm-1": 93, "symmetry": "A1", "allowed_in": "Raman", "gruneisen_parameter": 1.8, "slope_cm-1_per_GPa": 1.8, "kinetic_energy_and_motion": "Ba 98%"}, {"frequency_cm-1": 103, "symmetry": "A2", "allowed_in": "neither Raman nor infrared", "gruneisen_parameter": 2.6, "slope_cm-1_per_GPa": 3.0, "kinetic_energy_and_motion": "Ba 94%"}, {"frequency_cm-1": 108, "symmetry": "E", "allowed_in": "Raman and infrared", "gruneisen_parameter": 1.0, "slope_cm-1_per_GPa": 1.2, "kinetic_energy_and_motion": "Ba 87%"}, {"frequency_cm-1": 116, "symmetry": "A1", "allowed_in": "Raman", "gruneisen_parameter": 1.3, "slope_cm-1_per_GPa": 1.7, "kinetic_energy_and_motion": "Ba 91%"}, {"frequency_cm-1": 128, "symmetry": "E", "allowed_in": "Raman and infrared", "gruneisen_parameter": 2.2, "slope_cm-1_per_GPa": 3.2, "kinetic_energy_and_motion": "O 47%, Ba 28%"}, {"frequency_cm-1": 146, "symmetry": "B1", "allowed_in": "Raman", "gruneisen_parameter": 1.5, "slope_cm-1_per_GPa": 2.4, "kinetic_energy_and_motion": "O 81%"}, {"frequency_cm-1": 146, "symmetry": "B2", "allowed_in": "Raman and infrared", "gruneisen_parameter": 1.8, "slope_cm-1_per_GPa": 2.9, "kinetic_energy_and_motion": "Ba 84%"}, {"frequency_cm-1": 153, "symmetry": "A2", "allowed_in": "neither Raman nor infrared", "gruneisen_parameter": 0.5, "slope_cm-1_per_GPa": 0.8, "kinetic_energy_and_motion": "O 77%, Si 18%; turns Si₂O₇ groups"}, {"frequency_cm-1": 154, "symmetry": "E", "allowed_in": "Raman and infrared", "gruneisen_parameter": 1.2, "slope_cm-1_per_GPa": 2.1, "kinetic_energy_and_motion": "O 46%, Ba 30%"}, {"frequency_cm-1": 179, "symmetry": "B2", "allowed_in": "Raman and infrared", "gruneisen_parameter": 2.01, "slope_cm-1_per_GPa": 4.0, "kinetic_energy_and_motion": "Ba 52%, O 32%"}, {"frequency_cm-1": 190, "symmetry": "E", "allowed_in": "Raman and infrared", "gruneisen_parameter": 1.12, "slope_cm-1_per_GPa": 2.4, "kinetic_energy_and_motion": "O 82%; turns Si₂O₇ groups"}, {"frequency_cm-1": 194, "symmetry": "E", "allowed_in": "Raman and infrared", "gruneisen_parameter": 1.54, "slope_cm-1_per_GPa": 3.3, "kinetic_energy_and_motion": "O 62%, Si 29%; shifts Si₂O₇ groups"}, {"frequency_cm-1": 196, "symmetry": "A1", "allowed_in": "Raman", "gruneisen_parameter": 1.63, "slope_cm-1_per_GPa": 3.5, "kinetic_energy_and_motion": "O 65%, Si 33%; shifts Si₂O₇ groups"}, {"frequency_cm-1": 201, "symmetry": "B1", "allowed_in": "Raman", "gruneisen_parameter": 0.15, "slope_cm-1_per_GPa": 0.3, "kinetic_energy_and_motion": "Mg 55%, O 38%"}, {"frequency_cm-1": 223, "symmetry": "E", "allowed_in": "Raman and infrared", "gruneisen_parameter": 0.57, "slope_cm-1_per_GPa": 1.4, "kinetic_energy_and_motion": "O 76%"}, {"frequency_cm-1": 230, "symmetry": "A1", "allowed_in": "Raman", "gruneisen_parameter": 1.47, "slope_cm-1_per_GPa": 3.7, "kinetic_energy_and_motion": "O 85%; bends Si₂O₇ groups"}, {"frequency_cm-1": 246, "symmetry": "A2", "allowed_in": "neither Raman nor infrared", "gruneisen_parameter": 0.99, "slope_cm-1_per_GPa": 2.7, "kinetic_energy_and_motion": "O 100%; bends Si₂O₇ groups"}, {"frequency_cm-1": 250, "symmetry": "B2", "allowed_in": "Raman and infrared", "gruneisen_parameter": 1.03, "slope_cm-1_per_GPa": 2.9, "kinetic_energy_and_motion": "O 77%; bends Si₂O₇ groups"}, {"frequency_cm-1": 284, "symmetry": "B1", "allowed_in": "Raman", "gruneisen_parameter": 0.79, "slope_cm-1_per_GPa": 2.5, "kinetic_energy_and_motion": "O 95%; bends Si₂O₇ groups"}, {"frequency_cm-1": 290, "symmetry": "B2", "allowed_in": "Raman and infrared", "gruneisen_parameter": 0.59, "slope_cm-1_per_GPa": 1.9, "kinetic_energy_and_motion": "Mg 50%, O 36%"}, {"frequency_cm-1": 298, "symmetry": "A1", "allowed_in": "Raman", "gruneisen_parameter": 0.75, "slope_cm-1_per_GPa": 2.5, "kinetic_energy_and_motion": "O 93%; bends Si₂O₇ groups"}, {"frequency_cm-1": 317, "symmetry": "E", "allowed_in": "Raman and infrared", "gruneisen_parameter": 0.99, "slope_cm-1_per_GPa": 3.5, "kinetic_energy_and_motion": "O 90%; bends Si₂O₇ groups"}, {"frequency_cm-1": 342, "symmetry": "E", "allowed_in": "Raman and infrared", "gruneisen_parameter": 0.86, "slope_cm-1_per_GPa": 3.3, "kinetic_energy_and_motion": "O 50%, Mg 40%"}, {"frequency_cm-1": 359, "symmetry": "B2", "allowed_in": "Raman and infrared", "gruneisen_parameter": 0.83, "slope_cm-1_per_GPa": 3.3, "kinetic_energy_and_motion": "O 82%, Si 16%; bends Si₂O₇ groups"}, {"frequency_cm-1": 375, "symmetry": "E", "allowed_in": "Raman and infrared", "gruneisen_parameter": 0.5, "slope_cm-1_per_GPa": 2.1, "kinetic_energy_and_motion": "O 57%, Mg 41%"}, {"frequency_cm-1": 414, "symmetry": "A2", "allowed_in": "neither Raman nor infrared", "gruneisen_parameter": 0.98, "slope_cm-1_per_GPa": 4.5, "kinetic_energy_and_motion": "O 69%, Si 31%; bends Si₂O₇ groups"}, {"frequency_cm-1": 442, "symmetry": "B1", "allowed_in": "Raman", "gruneisen_parameter": 0.14, "slope_cm-1_per_GPa": 0.7, "kinetic_energy_and_motion": "O 73%, Si 24%; bends Si₂O₇ groups"}, {"frequency_cm-1": 444, "symmetry": "E", "allowed_in": "Raman and infrared", "gruneisen_parameter": 0.91, "slope_cm-1_per_GPa": 4.5, "kinetic_energy_and_motion": "O 77%; bends Si₂O₇ groups"}, {"frequency_cm-1": 453, "symmetry": "B1", "allowed_in": "Raman", "gruneisen_parameter": 1.67, "slope_cm-1_per_GPa": 8.4, "kinetic_energy_and_motion": "O 51%, Mg 37%; bends Si₂O₇ groups"}, {"frequency_cm-1": 454, "symmetry": "A2", "allowed_in": "neither Raman nor infrared", "gruneisen_parameter": 0.46, "slope_cm-1_per_GPa": 2.3, "kinetic_energy_and_motion": "O 91%; bends Si₂O₇ groups"}, {"frequency_cm-1": 455, "symmetry": "A1", "allowed_in": "Raman", "gruneisen_parameter": 0.68, "slope_cm-1_per_GPa": 3.4, "kinetic_energy_and_motion": "O 99%; bends Si₂O₇ groups"}, {"frequency_cm-1": 466, "symmetry": "B2", "allowed_in": "Raman and infrared", "gruneisen_parameter": 0.84, "slope_cm-1_per_GPa": 4.3, "kinetic_energy_and_motion": "O 88%; bends Si₂O₇ groups"}, {"frequency_cm-1": 482, "symmetry": "E", "allowed_in": "Raman and infrared", "gruneisen_parameter": 0.69, "slope_cm-1_per_GPa": 3.7, "kinetic_energy_and_motion": "O 56%, Si 29%; bends Si₂O₇ groups"}, {"frequency_cm-1": 540, "symmetry": "E", "allowed_in": "Raman and infrared", "gruneisen_parameter": 0.78, "slope_cm-1_per_GPa": 4.7, "kinetic_energy_and_motion": "O 64%, Si 18%, Mg 17%; bends Si₂O₇ groups"}, {"frequency_cm-1": 567, "symmetry": "A1", "allowed_in": "Raman", "gruneisen_parameter": 0.57, "slope_cm-1_per_GPa": 3.6, "kinetic_energy_and_motion": "O 70%, Si 30%; bends Si₂O₇ groups"}, {"frequency_cm-1": 568, "symmetry": "E", "allowed_in": "Raman and infrared", "gruneisen_parameter": 0.92, "slope_cm-1_per_GPa": 5.8, "kinetic_energy_and_motion": "O 65%, Mg 20%, Si 15%; bends Si₂O₇ groups"}, {"frequency_cm-1": 577, "symmetry": "B2", "allowed_in": "Raman and infrared", "gruneisen_parameter": 0.69, "slope_cm-1_per_GPa": 4.4, "kinetic_energy_and_motion": "O 76%, Si 16%; bends Si₂O₇ groups"}, {"frequency_cm-1": 630, "symmetry": "A1", "allowed_in": "Raman", "gruneisen_parameter": 0.44, "slope_cm-1_per_GPa": 3.1, "kinetic_energy_and_motion": "Si 54%, O 46%; stretches Si–O symmetrically"}, {"frequency_cm-1": 648, "symmetry": "B2", "allowed_in": "Raman and infrared", "gruneisen_parameter": 0.49, "slope_cm-1_per_GPa": 3.5, "kinetic_energy_and_motion": "Si 54%, O 46%; stretches Si–O symmetrically"}, {"frequency_cm-1": 823, "symmetry": "E", "allowed_in": "Raman and infrared", "gruneisen_parameter": 0.59, "slope_cm-1_per_GPa": 5.4, "kinetic_energy_and_motion": "O 86%; stretches Si–O"}, {"frequency_cm-1": 888, "symmetry": "A1", "allowed_in": "Raman", "gruneisen_parameter": 0.46, "slope_cm-1_per_GPa": 4.6, "kinetic_energy_and_motion": "O 79%, Si 21%; stretches Si–O symmetrically"}, {"frequency_cm-1": 889, "symmetry": "B2", "allowed_in": "Raman and infrared", "gruneisen_parameter": 0.49, "slope_cm-1_per_GPa": 4.8, "kinetic_energy_and_motion": "O 77%, Si 23%; stretches Si–O symmetrically"}, {"frequency_cm-1": 896, "symmetry": "B1", "allowed_in": "Raman", "gruneisen_parameter": 0.57, "slope_cm-1_per_GPa": 5.6, "kinetic_energy_and_motion": "O 58%, Si 42%; stretches Si–O antisymmetrically"}, {"frequency_cm-1": 903, "symmetry": "E", "allowed_in": "Raman and infrared", "gruneisen_parameter": 0.54, "slope_cm-1_per_GPa": 5.4, "kinetic_energy_and_motion": "O 56%, Si 44%; stretches Si–O antisymmetrically"}, {"frequency_cm-1": 956, "symmetry": "E", "allowed_in": "Raman and infrared", "gruneisen_parameter": 0.6, "slope_cm-1_per_GPa": 6.3, "kinetic_energy_and_motion": "O 60%, Si 40%; stretches Si–O antisymmetrically"}, {"frequency_cm-1": 959, "symmetry": "A2", "allowed_in": "neither Raman nor infrared", "gruneisen_parameter": 0.5, "slope_cm-1_per_GPa": 5.3, "kinetic_energy_and_motion": "O 58%, Si 42%; stretches Si–O antisymmetrically"}, {"frequency_cm-1": 969, "symmetry": "B2", "allowed_in": "Raman and infrared", "gruneisen_parameter": 0.54, "slope_cm-1_per_GPa": 5.8, "kinetic_energy_and_motion": "O 52%, Si 48%; stretches Si–O antisymmetrically"}, {"frequency_cm-1": 973, "symmetry": "A1", "allowed_in": "Raman", "gruneisen_parameter": 0.54, "slope_cm-1_per_GPa": 5.9, "kinetic_energy_and_motion": "O 54%, Si 46%; stretches Si–O antisymmetrically"}, {"frequency_cm-1": 983, "symmetry": "E", "allowed_in": "Raman and infrared", "gruneisen_parameter": 0.84, "slope_cm-1_per_GPa": 9.2, "kinetic_energy_and_motion": "O 81%, Si 19%; stretches Si–O antisymmetrically"}], "bulk_modulus_GPa": 90, "percent_change_of_axes_for_1_percent_of_volume": {"a": 0.32, "c": 0.36}}, "measured": ["Measured on Ba2MgSi2O7 (C2/c): bulk modulus 85 GPa (high-pressure synchrotron X-ray diffraction)."], "structure": {"cell": {"a": 8.214, "c": 5.424}, "sites": [["Ba", "4e", 0.1648, 0.6648, 0.4899], ["Mg", "2a", 0, 0, 0], ["Si", "4e", 0.3629, 0.8629, 0.0448], ["O", "2c", 0, 0.5, 0.8616], ["O", "4e", 0.3593, 0.8593, 0.7487], ["O", "8f", 0.0778, 0.1944, 0.8226]], "relaxed_in": "r²SCAN", "starting_structure": "a calculated one from the Materials Project"}, "ground_state": {"method": "r²SCAN", "program": "dft", "energy_above_hull_meV_per_atom": 0, "magnetic_order": "none"}, "notes_on_the_results": {"notes": ["A separate calculation of its harmonic spectrum, by frozen waves, found no imaginary mode at its own wavevectors."]}, "run_times": {"this_property": ["r²SCAN relaxation in a fixed cell, 5 runs (24 atoms, 175 k-points): from 14 s (2 steps) to 35 s (5 steps) on 16 vCPUs (AMD EPYC), summing to 2.2 min.", "r²SCAN DFPT Γ-point phonons with their ground state, 3 runs (24 atoms, 24 k-points): 32 to 39 s each on 16 vCPUs (AMD EPYC), summing to 1.8 min.", "Together these used 63 vCPU-minutes."]}}